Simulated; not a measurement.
{"material": "amorphous As₃₉Ge₂₆S₃₅", "family": "infrared chalcogenide glasses", "design": {"base": "As", "second": "S", "second_percent": 35, "third": "Ge", "third_percent": 26, "fourth": null, "fourth_percent": 0}, "nominal_atomic_percent": {"As": 39.0, "Ge": 26.0, "S": 35.0}, "method": "One cell of this glass, which learned potentials quenched from the melt and DFT then relaxed. One cell's values scatter about the glass's. The melts were cooled under a load, which was chosen to bring six trial glasses near their measured densities. So fast a quench leaves more disorder than a real glass has, and the composition may really crystallise or unmix. VASP then calculated the cells in r²SCAN+rVV10 at one k-point, without spin. A cell counts as relaxed if no force is over 0.15 eV/Å. A learned potential proposes how the ions follow a strain or a field, and directions in which it slides are pinned. That can leave one cell's modulus a fifth too high. The moduli are Voigt's averages, an upper bound. Neighbours are counted within 0.4 Å of the sum of their covalent radii but not across four-membered rings, and their means are over the atoms. The mean bond length averages each kind of bond's median. The formation energy is from the elements' crystals and molecules, whose runs had their own cutoff and k-meshes, with no correction. The electrons' responses are plain r²SCAN's. The spectrum is of independent electrons on a finer mesh, with the empty bands raised by HSE06's shift. Tauc's line is fitted where α is 100,000 to 400,000 per cm. The index is at 1550 nm, from that spectrum alone. The index leaves out the defects' absorption, below the Tauc gap or under 0.25 eV in r²SCAN. A nearly gapless cell's index can be a fifth from the others'.", "check_against_measurements": {"summary": "Against measurements on chalcogenide films and glasses, this method's mean error, and its root-mean-square error in a change, were: density 3% low and 4% (32 cases, and 1 with no value); Young's modulus 14% low and 20% (32 cases); index 7% high and 11% (18 cases); dielectric constant κ 4% high and 24% (8 cases, and 2 with no value); Tauc gap 22% low and 29% (27 cases). Over amorphous materials of all sorts, they were 1% high and 2% for 50 bond lengths, and 1% high and 13% for 53 coordination numbers. Between like materials the Tauc gap did no better than predicting no change. There were too few cases to judge dielectric constant κ. No formation energy or thermal conductivity was compared.", "properties": {"density": {"bar": "met", "least_change_taken_as_resolved": "10%"}, "Young's modulus": {"bar": "missed, with an error in a change of 20%, against a bar of 13% and 44% for predicting no change", "least_change_taken_as_resolved": "22%"}, "refractive index": {"bar": "missed, with an error in a change of 11%, against a bar of 3.5% and 22% for predicting no change", "least_change_taken_as_resolved": "13%"}, "mean bond length": {"bar": "missed, with an error in a change of 2.7% among films, against a bar of 2% and 22% for predicting no change", "least_change_taken_as_resolved": "4%"}, "mean coordination number": {"bar": "missed, with an error in a change of 13% (15% among films), against a bar of 10% and 69% for predicting no change", "least_change_taken_as_resolved": "17%"}}, "failed": {"Tauc gap, between like materials": "an error in a change of 29%, against a bar of 9% and 24% for predicting no change"}}, "atoms_in_the_cell": {"As": 38, "Ge": 25, "S": 34}, "density_g_per_cm3": 3.929, "youngs_modulus_gpa": 30.147, "mean_coordination": 2.887, "mean_bond_length_angstrom": 2.381, "formation_energy_ev_per_atom": -0.077, "bulk_modulus_gpa": 24.147, "shear_modulus_gpa": 11.667, "failures": [], "structure_from_the_learned_potential": {"cubic_cell_side_angstrom": 13.458, "positions_angstrom": {"As": [[8.07, 7.046, 12.994], [1.071, 7.47, 3.842], [2.402, 5.722, 5.102], [12.447, 1.732, 8.666], [10.119, 5.483, 6.436], [12.079, 1.583, 5.319], [1.195, 3.809, 4.074], [8.606, 10.665, 10.647], [12.919, 8.968, 11.86], [11.145, 11.34, 13.402], [7.037, 0.451, 3.919], [1.45, 9.332, 5.396], [13.007, 6.596, 11.157], [2.718, 12.609, 4.43], [6.03, 8.296, 12.435], [10.269, 9.657, 2.803], [1.892, 1.19, 7.259], [0.797, 3.272, 7.947], [6.968, 10.183, 8.894], [8.29, 8.311, 3.595], [1.583, 9.5, 10.643], [11.388, 9.405, 5.04], [9.198, 12.987, 9.878], [13.013, 3.806, 5.865], [1.935, 6.06, 11.074], [5.769, 8.269, 9.961], [0.818, 11.144, 3.798], [12.586, 4.301, 11.945], [6.546, 11.479, 4.02], [13.193, 0.059, 6.977], [0.822, 8.318, 0.4], [2.762, 8.069, 12.312], [10.638, 4.681, 13.374], [12.155, 4.365, 1.855], [8.974, 9.31, 5.774], [2.234, 7.595, 9.14], [0.782, 4.85, 0.275], [12.348, 7.088, 4.982]], "Ge": [[0.366, 0.572, 10.304], [5.17, 11.785, 9.548], [7.886, 4.452, 6.526], [9.226, 12.582, 0.874], [4.352, 1.715, 10.509], [3.856, 11.229, 6.23], [6.677, 4.336, 9.594], [2.612, 1.929, 5.024], [6.979, 4.782, 13.087], [11.213, 12.659, 11.307], [3.981, 3.042, 0.381], [7.6, 6.762, 9.409], [4.452, 12.034, 2.742], [1.64, 10.452, 1.526], [8.976, 13.427, 6.434], [12.828, 13.054, 0.519], [9.316, 0.136, 3.149], [10.79, 2.057, 2.726], [11.295, 6.445, 2.918], [9.145, 7.513, 7.447], [6.809, 10.607, 12.305], [5.692, 0.535, 1.767], [5.379, 4.458, 5.017], [12.153, 6.727, 8.877], [9.571, 2.538, 0.617]], "S": [[5.084, 1.491, 12.648], [10.261, 12.38, 4.751], [9.144, 6.829, 11.053], [3.255, 11.274, 8.399], [7.386, 3.62, 4.512], [12.747, 0.871, 2.292], [4.803, 11.52, 11.743], [4.416, 3.824, 9.718], [5.658, 0.493, 9.154], [12.41, 1.068, 12.18], [3.703, 9.157, 5.428], [7.464, 11.15, 0.928], [4.745, 5.098, 13.383], [0.606, 6.973, 7.725], [4.375, 2.319, 2.448], [7.677, 3.569, 1.356], [10.903, 8.505, 8.524], [8.727, 0.778, 12.875], [6.128, 5.892, 6.611], [4.137, 5.649, 3.617], [10.147, 12.136, 8.051], [10.968, 4.884, 8.493], [7.605, 2.934, 8.114], [4.385, 2.792, 6.106], [2.472, 0.462, 10.963], [9.131, 6.211, 3.481], [11.262, 8.163, 1.477], [7.671, 3.504, 11.39], [3.862, 10.164, 1.626], [13.025, 11.919, 10.176], [10.236, 1.992, 6.494], [5.945, 11.878, 6.179], [1.759, 2.838, 0.027], [1.459, 12.344, 0.267]]}}, "structure_relaxed_by_dft": {"cubic_cell_side_angstrom": 13.447, "positions_angstrom": {"As": [[8.028, 7.014, 12.989], [1.127, 7.473, 3.871], [2.402, 5.68, 5.13], [12.38, 1.639, 8.604], [10.158, 5.456, 6.444], [11.964, 1.513, 5.269], [1.161, 3.79, 4.034], [8.55, 10.596, 10.578], [12.957, 8.985, 11.873], [11.154, 11.3, 13.399], [6.976, 0.424, 3.878], [1.472, 9.361, 5.434], [13.05, 6.592, 11.159], [2.732, 12.619, 4.355], [6.013, 8.313, 12.417], [10.29, 9.688, 2.901], [1.818, 1.173, 7.245], [0.703, 3.246, 7.91], [6.855, 10.216, 8.854], [8.307, 8.323, 3.688], [1.693, 9.462, 10.744], [11.471, 9.383, 5.117], [9.249, 12.881, 9.785], [12.932, 3.738, 5.784], [1.966, 6.014, 11.038], [5.714, 8.266, 9.962], [0.791, 11.193, 3.808], [12.622, 4.324, 12.0], [6.528, 11.47, 4.105], [13.152, 13.427, 6.912], [0.824, 8.319, 0.449], [2.8, 7.969, 12.393], [10.646, 4.691, 13.396], [12.2, 4.353, 1.886], [9.056, 9.326, 5.861], [2.297, 7.597, 9.143], [0.814, 4.878, 0.333], [12.387, 7.048, 5.006]], "Ge": [[0.377, 0.53, 10.23], [5.087, 11.858, 9.547], [7.899, 4.465, 6.482], [9.235, 12.576, 0.851], [4.333, 1.866, 10.447], [3.854, 11.333, 6.267], [6.674, 4.39, 9.534], [2.558, 1.918, 5.038], [6.913, 4.759, 13.05], [11.225, 12.564, 11.268], [3.945, 2.992, 0.397], [7.581, 6.775, 9.399], [4.516, 12.061, 2.691], [1.628, 10.482, 1.53], [8.957, 13.263, 6.421], [12.8, 13.06, 0.486], [9.254, 0.141, 3.111], [10.69, 2.107, 2.81], [11.342, 6.447, 2.917], [9.183, 7.476, 7.476], [6.797, 10.621, 12.273], [5.814, 0.575, 1.615], [5.36, 4.421, 4.98], [12.186, 6.679, 8.892], [9.548, 2.536, 0.61]], "S": [[5.054, 1.491, 12.576], [10.24, 12.318, 4.66], [9.12, 6.814, 11.062], [3.15, 11.361, 8.421], [7.384, 3.628, 4.483], [12.667, 0.865, 2.266], [4.771, 11.553, 11.744], [4.406, 3.964, 9.553], [5.588, 0.567, 9.08], [12.376, 1.025, 12.089], [3.727, 9.259, 5.428], [7.447, 11.165, 0.906], [4.678, 5.067, 13.342], [0.651, 6.959, 7.734], [4.429, 2.296, 2.445], [7.618, 3.517, 1.315], [10.939, 8.472, 8.556], [8.794, 0.768, 12.794], [6.101, 5.867, 6.579], [4.094, 5.628, 3.592], [10.251, 11.989, 8.005], [10.976, 4.833, 8.532], [7.66, 2.969, 8.103], [4.404, 2.701, 6.051], [2.438, 0.659, 10.999], [9.17, 6.226, 3.52], [11.263, 8.214, 1.54], [7.607, 3.498, 11.343], [3.825, 10.133, 1.675], [13.075, 11.838, 10.166], [10.155, 1.924, 6.503], [5.936, 11.999, 6.274], [1.696, 2.796, 0.237], [1.473, 12.376, 0.263]]}}, "run_times": ["melt and quench on a learned NEP in LAMMPS, and an anneal on PET-MAD-S 1.6, 6 runs (97 to 103 atoms): 1,033 to 1,177 s each on 4 vCPUs (AMD EPYC, Intel Xeon).", "r²SCAN+rVV10 relaxation in VASP, 6 runs (97 to 103 atoms): 274 to 650 s each on 16 vCPUs (AMD EPYC).", "r²SCAN response to a field in VASP, 4 runs (97 to 103 atoms): 1,177 to 3,055 s each on 16 vCPUs (AMD EPYC, Intel Xeon).", "r²SCAN+rVV10 force constants in VASP, 4 runs (97 to 103 atoms): 517 to 729 s each on 16 vCPUs (AMD EPYC).", "r²SCAN+rVV10 elastic constants in VASP, 6 runs (97 to 103 atoms): 800 to 1,132 s each on 16 vCPUs (AMD EPYC, Intel Xeon).", "HSE06 levels in VASP, 4 runs (97 to 103 atoms): 124 to 199 s each on 16 vCPUs (AMD EPYC, Intel Xeon).", "r²SCAN optical spectrum in VASP, 4 runs (97 to 103 atoms): 320 to 938 s each on 16 vCPUs (AMD EPYC, Intel Xeon)."]}